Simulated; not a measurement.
{"formula": "Ba3Al2Ge2", "space_group": "C2/m", "property": "plasma frequency and Fermi velocity", "method": {"name": "r²SCAN", "program": "The DFT code and BoltzTraP2 26.3.1", "known_error": "In our tests on 28 metals, its plasma frequencies missed the measured ones by 13% in the median and were mostly too high, most of all in the magnets Fe and FeSn, at 1.7 and 2.6 times the measured."}, "notes": ["BoltzTraP2 interpolated the bands from 700 irreducible k-points. The sums over the Fermi surface are at 300 K, without spin–orbit coupling. The plasma frequency is Drude's, unscreened. All electrons are taken to have one mean free path λ, which isn't calculated. Correlations that make electrons heavier are left out."], "caution": "The crystal's structure or ground state is in some doubt; see the notes after the results.", "structure": {"cell": {"a": 12.638, "b": 4.822, "c": 8.188, "beta": 115.03}, "sites": [["Ba", "2a", 0, 0, 0], ["Ba", "4i", 0.1734, 0, 0.602], ["Al", "4i", 0.2991, 0, 0.0737], ["Ge", "4i", 0.4986, 0, 0.6625]], "relaxed_in": "r²SCAN", "starting_structure": "a calculated one from the Alexandria database"}, "values": {"plasma_frequency_eV": 2.15, "rms_fermi_velocity_1e5_m_per_s": 3.49, "resistivity_times_mean_free_path_1e-16_ohm_m2": 38.9, "lowest_plasma_frequency_eV": 1.5, "highest_plasma_frequency_eV": 2.42, "resistivity_times_mean_free_path_along_best_axis_1e-16_ohm_m2": 31.0, "resistivity_times_mean_free_path_along_worst_axis_1e-16_ohm_m2": 77.1}, "ground_state": {"method": "r²SCAN", "program": "dft", "energy_above_hull_meV_per_atom": 96, "magnetic_order": "none"}, "notes_on_the_results": {"notes": ["The plasma frequency is 2.42 eV along b, 2.40 at 16° from the normal to the ab plane and 1.50 at 16° from a, with a root mean square of 2.15. On their own k-mesh, these sums have 0.47 states per eV and atom at the Fermi level.", "The resistivity times λ is 31.0 × 10⁻¹⁶ Ω m² along b, 31.4 at 15° from the normal to the ab plane and 77.1 at 15° from a, with a harmonic mean of 38.9.", "The remaining notes are on the crystal's structure and ground state.", "The crystal lies 96 meV per atom above another structure of this formula, one from the Materials Project in space group Immm."]}, "run_times": {"this_property": ["r²SCAN single point with band energies, 5 runs (7 atoms, 200 k-points): from 5 s (bands at 112 k-points) to 34 s (bands at 700 k-points) on 16 vCPUs, summing to 98 s.", "BoltzTraP2, band interpolation and Boltzmann transport, 3 runs (7 atoms, 4 bands): from 3 s (112 irreducible k-points) to 6 s (700 irreducible k-points) on 4 vCPUs (AMD EPYC), summing to 12 s.", "Together these used 27 vCPU-minutes."]}}